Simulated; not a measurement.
{"formula": "GeVO4", "space_group": "I-4", "property": "orbital make-up of the electronic states", "method": {"name": "r²SCAN+U (U = 1 eV on V), with Löwdin's projections of the states", "program": "our DFT code", "known_error": "In our tests on eleven compounds of Cr to Ni, VASP's U, which acts on other orbitals than our DFT code's, gave the d states 1 to 9 points more of the valence edge, in one made the lowest empty state another band's, and moved the d states' centre up by up to 0.4 eV and the anion's p down by up to 0.6 in the five where those were compared, while another choice of orbitals often changes a share by 10 to 60% of itself."}, "notes": ["Our DFT code projects the states on free atoms' orbitals, made orthogonal by Löwdin's method, and our own script averages over energy, so counts and shares are approximate.", "A shell's centre is the mean energy of the middle 80% of its filled states, over all its element's atoms, and its marks are the means around their 10% and 90% points. Its count includes its share of the bonds, so a formally empty shell has one too.", "What a shell has below the lowest energy that is counted, as in the 2s bands of N, O and F, is left out, so its count can be short.", "Energies are from the valence-band top, and states are counted down to −12 eV, or −17 for Ge 4s. A shell may have gaps between its marks, so its centre is a mean and needn't be a level. Weight in a distant band can pull a mark far out, and the centre too.", "The U lowers the filled states of the shell that it acts on and raises the empty ones, so these figures depend on its size.", "The shares of the highest filled and the lowest empty state are means over any states that are degenerate with them. Those within 0.3 eV can differ, since a flatter band nearby can outweigh that state.", "The rest of the states lies in shells that aren't named, such as most elements' outer s, or in no orbital, as between the atoms. Most metals' empty p shells aren't projected on, so their neighbours' counts and shares take in part of that weight.", "The remaining notes are on the crystal's structure and ground state.", "r²SCAN+U can choose the wrong magnetic order, or give one to a crystal that really has none.", "A U can give moments to a compound with one d electron that really has none, as it does the metal SrVO₃, and VO₂, whose ions really pair."], "caution": "The crystal's structure or ground state is in some doubt; see the notes after the results.", "values": {"filled_shells": {"Ge 4s": {"electrons_per_atom": 0.5, "centre_eV": -9.19, "lower_mark_eV": -9.3, "upper_mark_eV": -7.8}, "Ge 4p": {"electrons_per_atom": 0.9, "centre_eV": -6.24, "lower_mark_eV": -6.7, "upper_mark_eV": -4.1}, "V 3d": {"electrons_per_atom": 3.0, "centre_eV": -4.21, "lower_mark_eV": -6.9, "upper_mark_eV": -0.2}, "O 2p": {"electrons_per_atom": 4.9, "centre_eV": -4.51, "lower_mark_eV": -7.2, "upper_mark_eV": -3.0}}, "shares_within_0.3_eV_of_the_valence_band_top_percent": {"V 3d": 67, "O 2p": 27, "Ge 4p": 2, "Ge 4s": 1, "the rest": 4}, "shares_within_0.3_eV_of_the_conduction_band_bottom_percent": {"V 3d": 72, "O 2p": 22, "Ge 4p": 3, "the rest": 3}, "shares_of_the_highest_filled_state_percent": {"V 3d": 65, "O 2p": 30, "Ge 4p": 1, "the rest": 4}, "shares_of_the_lowest_empty_state_percent": {"V 3d": 72, "O 2p": 19, "Ge 4p": 5, "the rest": 4}, "other_spins_edge_below_the_valence_band_top_eV": 2.84, "other_spins_edge_above_the_conduction_band_bottom_eV": 0.84, "top_and_bottom_have_opposite_spins": false}, "structure": {"cell": {"a": 5.123, "c": 8.148}, "sites": [["Ge", "2a", 0, 0, 0], ["V", "2c", 0, 0.5, 0.25], ["O", "8g", 0.1291, 0.2517, 0.1201]], "relaxed_in": "r²SCAN+U (U = 1 eV on V)", "starting_structure": "a calculated one from the Alexandria database"}, "ground_state": {"method": "r²SCAN+U", "program": "our DFT code", "energy_above_hull_meV_per_atom": 154, "magnetic_order": "ferromagnetic", "kind_of_order_is_decided_in_this_method": false}, "notes_on_the_results": {"notes": ["The remaining notes are on the crystal's structure and ground state.", "Another structure of this formula, one built by analogy in space group Cmmm, lies 148 meV per atom below the crystal.", "The magnetic order is undecided, since the lowest states are too close to rank with confidence.", "The gap depends on the order: in r²SCAN+U and on the same k-points, another state, with opposed spins and no net moment, has a gap that is 0.16 eV wider.", "The electrons with a U may settle in several states, and this is the lowest that a search found in this cell."]}, "run_times": {"this_property": ["Our DFT code, r²SCAN+U single point with density of states (6 atoms, 6×6×6 k-mesh, 14×14×14 k-mesh for the density of states, spin-polarised): 26 s on 16 vCPUs (AMD EPYC)."]}}